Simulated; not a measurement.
{"formula": "HgF", "space_group": "I4/mmm", "property": "relaxed structure and ground state", "method": {"name": "optB86b-vdW", "program": "VASP 6.6.1", "in_general": "The crystal is relaxed with density functional theory in VASP, a plane-wave PAW code, using optB86b-vdW, a nonlocal van der Waals functional, with spin. DFT starts from a learned potential's guess (PET-MAD or PET-OMat) where that lies near the starting structure, and from the starting structure too where the guess goes far. A few collinear magnetic orders are tried wherever a moment survives, and the relaxation keeps the starting symmetry unless such an order lowers it. All this is at 0 K, for perfectly ordered crystals, without zero-point energy, spin–orbit coupling or a Hubbard U. VASP gives the energies, forces and stresses, and our own optimiser moves the atoms and the cell, with the stress corrected for the finite cutoff."}, "structure": {"cell": {"a": 3.704, "c": 10.973}, "sites": [["Hg", "4e", 0, 0, 0.1161], ["F", "4e", 0, 0, 0.3129]], "relaxed_in": "optB86b-vdW", "starting_structure": "a measured one from the Crystallography Open Database", "before_relaxation": {"space_group": "I4/mmm", "cell": {"a": 3.66, "c": 10.9}, "sites": [["Hg", "4e", 0, 0, 0.111], ["F", "4e", 0, 0, 0.323]]}}, "values": {"volume_Å3_per_atom": 18.82, "density_g_per_cm3": 9.69, "formation_energy_eV_per_atom": -1.246, "band_gap_eV": 1.63, "least_direct_gap_eV": 2.49, "magnetic_order": "none"}, "measured": ["Measured at an unlisted temperature: a = 3.660 Å and c = 10.900 Å (Wyckoff, Crystal Structures, volume 1, 1963; COD 9008977). The relaxed volume is 3.1% larger. In the measured cell, the relaxed fractional coordinates put every atom within 0.11 Å of its measured place."], "notes_on_the_results": {"notes": ["Relaxed HgF: space group I4/mmm, 4 atoms in the primitive cell, 18.82 Å³ per atom, 9.69 g/cm³", "Neighbours: Hg has 5 F (1 at 2.16 and 4 at 2.73 Å) and 1 Hg at 2.55 Å. F has 5 Hg (1 at 2.16 and 4 at 2.73 Å).", "The strongest bonds, judged by their lengths, form separate Hg₂F₂ groups, and the shortest contact between those is Hg–F at 2.73 Å.", "Formation energy: −1.246 eV per atom, from β-Hg (space group I4/mmm; optB86b-vdW puts this form 20 meV per atom lower than α-Hg) and F₂ molecules.", "Magnetism: no moments survive from a start with parallel spins.", "Band gap (optB86b-vdW): 1.63 eV, indirect, from a point near k = (0.4, 0.4, 1) to the zone-boundary point k = (0, 0, 1). The least direct gap is 2.49 eV, at the zone-boundary point k = (0, 0, 1). Here k is in the reciprocal axes of the conventional cell."]}, "run_times": {"this_calculation": ["VASP, optB86b-vdW single point (4 atoms, 75 k-points, spin-polarised, light settings): 22 s on 16 vCPUs (Intel Xeon).", "The learned potential PET-OMat, finite-difference Hessian to precondition DFT's relaxation, 2 runs (4 atoms): 8 to 9 s each on 4 vCPUs (Intel Xeon).", "VASP, optB86b-vdW relaxation, 2 runs (4 atoms): 50 s (75 k-points, 4 steps) and 80 s (256 k-points, 3 steps) on 16 vCPUs (Intel Xeon).", "VASP, optB86b-vdW single point with band energies (4 atoms, 147 k-points, bands at 100 k-points): 34 s on 16 vCPUs (Intel Xeon).", "Together these used 51 vCPU-minutes."]}}